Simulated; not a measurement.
{"formula": "Ba2Zn2P2O", "space_group": "C2/m", "property": "relaxed structure and formation energy", "method": {"name": "r²SCAN", "program": "dft", "known_error": "On compounds other than oxides and halides in our tests, it missed measured formation enthalpies by 0.06 eV per atom and volumes by 1.6% on average. Its competing phases and elements may have used any of our builds. Put on one zero, their energies agreed within 0.13 meV per atom in nine of ten, but about one magnetic run in fifty ended in another state."}, "notes": ["A learned potential took the relaxation's first steps, and DFT finished it. No distortion of lower symmetry was looked for, except any that an order of spins or orbitals brings, so the crystal may be unstable against one.", "The hull is built from a list of measured and predicted phases of these elements, in the same method. Most of those were relaxed by a learned potential and then loosely by DFT, which in a few left the potential's cell as it was.", "The formation energy is relative to bcc Ba, hcp Zn, black P (measured enthalpies usually start from red P or else from white P, which lies higher) and O₂ molecules.", "Our list of phases has no other structure of this formula, so none was compared.", "The gap of an oxide of Zn, Cd, In or tetravalent Sn in r²SCAN is often half the real one."], "structure": {"cell": {"a": 12.029, "b": 4.027, "c": 7.359, "beta": 122.38}, "sites": [["Ba", "4i", 0.4535, 0, 0.7087], ["Zn", "4i", 0.1951, 0, 0.0826], ["P", "4i", 0.1927, 0, 0.7348], ["O", "2a", 0, 0, 0]], "relaxed_in": "r²SCAN", "before_relaxation": {"source": "a calculated one from the Open Quantum Materials Database", "space_group": "C2/m", "cell": {"a": 12.113, "b": 4.044, "c": 7.408, "beta": 122.42}, "sites": [["Ba", "4i", 0.4515, 0, 0.7073], ["Zn", "4i", 0.1966, 0, 0.0822], ["P", "4i", 0.1911, 0, 0.7322], ["O", "2a", 0, 0, 0]]}}, "values": {"formation_energy_eV_per_atom": -1.402, "energy_above_hull_meV_per_atom": 15, "cohesive_energy_eV_per_atom": 3.78, "band_gap_eV": 1.18, "gap_is_direct": false, "least_direct_gap_eV": 1.3, "density_g_per_cm3": 5.33, "volume_Å3_per_atom": 21.5, "magnetic_order": "none", "dimensions_of_bonding": 3, "is_polar": false, "nearest_neighbours_Å": {"Zn–O": 2.09, "Zn–P": 2.4, "Ba–O": 2.77}, "neighbours": {"Ba": "2 O at 2.77 Å (93° apart), 5 P (1 at 3.24, 2 at 3.41 and 2 at 3.43 Å) and 2 Zn at 3.39 Å [1 more P at 4.03 Å]", "Zn": "1 O at 2.09 Å and 3 P (2 at 2.40 and 1 at 2.54 Å) [ZnOP₃ tetrahedron, angles 105 to 114°]", "P": "3 Zn (2 at 2.40 and 1 at 2.54 Å) and 5 Ba (1 at 3.24, 2 at 3.41 and 2 at 3.43 Å)", "O": "2 Zn at 2.09 Å (180° apart) and 4 Ba at 2.77 Å"}, "shortest_distances_of_other_pairs_Å": {"Zn–Zn": 3.0, "Ba–Ba": 3.79}, "lowest_mixture_of_other_formulas": [{"formula": "Ba2ZnP2", "space_group": "Ibam", "share_of_atoms": 0.485, "formation_energy_eV_per_atom": -1.106, "structure_is_by_analogy": true}, {"formula": "Ba3(PO4)2", "space_group": "R-3m", "share_of_atoms": 0.232, "formation_energy_eV_per_atom": -3.151, "structure_is_from": "the Materials Project"}, {"formula": "BaZn13", "space_group": "Fm-3c", "share_of_atoms": 0.143, "formation_energy_eV_per_atom": -0.216, "structure_is_from": "the Materials Project"}, {"formula": "BaZn2P2", "space_group": "Pnma", "share_of_atoms": 0.14, "formation_energy_eV_per_atom": -0.845, "structure_is_by_analogy": true}], "energy_above_that_mixture_meV_per_atom": 15}, "notes_on_the_results": {"notes": ["Through its 5 P and 2 O, Ba shares faces with 3 Ba, edges with 5 Ba and 6 Zn, and corners with 6 Ba and 7 Zn. Through its 3 P and 1 O, Zn shares edges with 6 Ba and 2 Zn, and corners with 7 Ba and 3 Zn (Zn–P/O–Zn 114 to 180°).", "No moments survive from a start with parallel spins.", "The band gap is indirect, from Γ to the zone-boundary point k = (1, 0, 0). The least direct gap lies at the zone-boundary point k = (1, 0, 0). Here k is in the reciprocal axes of the conventional cell."]}, "run_times": {"relaxation_and_ground_state": ["The learned potential PET-MAD, first guess at the structure, which DFT may not use (7 atoms): 11 s on 4 vCPUs (AMD EPYC).", "r²SCAN single point, 2 runs (7 atoms): 9 s (60 k-points, spin-polarised) and 17 s (240 k-points) on 4 vCPUs (AMD EPYC).", "r²SCAN relaxation (7 atoms, 60 k-points, 5 steps): 12 s on 4 vCPUs (AMD EPYC).", "r²SCAN single point with band energies, 2 runs (7 atoms, 60 k-points): 9 s (bands at 10 k-points) and 12 s (bands at 106 k-points) on 4 vCPUs (AMD EPYC).", "Together these used 4.7 vCPU-minutes."]}}